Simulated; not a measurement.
{"formula": "TiS2", "space_group": "P-3m1", "property": "spin–orbit splittings at the band edges", "method": {"name": "r²SCAN with spin–orbit coupling", "program": "dft", "known_error": "In our tests on 11 semiconductors with no atom heavier than tellurium, r²SCAN's split-off energies were typically 5% under the measured ones (in Carrier and Wei, arXiv:cond-mat/0403409), while its gaps are usually too narrow, and its spin splittings have had only one test against measurement (Sakano et al., arXiv:1205.3005)."}, "notes": ["The bands, and so the gap, were made self-consistent with spin–orbit coupling, with no atom moved.", "The crystal has an inversion, which with time reversal keeps every level twofold, so no band's spins are split."], "caution": "The crystal's structure or ground state is in some doubt; see the notes after the results.", "structure": {"cell": {"a": 3.411, "c": 5.74}, "sites": [["Ti", "1a", 0, 0, 0], ["S", "2d", "1/3", "2/3", 0.2448]], "relaxed_in": "r²SCAN+rVV10", "starting_structure": "a calculated one from the Alexandria database"}, "values": {"r²SCAN_gap_without_the_coupling_eV": 0.14, "r²SCAN_gap_with_the_coupling_eV": 0.11, "valence_top_at": "Γ", "conduction_bottom_at": "L", "valence_split_off_energy_eV": 0.11, "valence_spin_splitting_meV": 0, "valence_spin_splitting_coefficient_α_eV_Å": 0, "conduction_spin_splitting_meV": 0, "conduction_spin_splitting_coefficient_α_eV_Å": 0}, "measured": ["The measured band gap is 0.3 ± 0.1 eV, an indirect gap, at an unstated temperature, by angle-resolved photoemission, on a nearly stoichiometric sample, taken here to be of the form with space group P-3m1 (Barry et al., Journal of Physics C: Solid State Physics, 1983).", "Another published value of the band gap is 0.58 eV, an indirect gap, from Γ to L, at 10 K, by angle-resolved photoemission, on a single crystal, taken here to be of the form with space group P-3m1 (Cui et al., arXiv:1008.1146, 2010).", "A measured gap includes the effects of vibrations and of spin–orbit coupling, which usually narrow it, and an optical one is lower again by the exciton's binding. Where the gap is indirect, a value that isn't said to be direct or indirect may be the lowest direct gap."], "ground_state": {"method": "r²SCAN+rVV10", "program": "dft", "energy_above_hull_meV_per_atom": 0, "magnetic_order": "none"}, "notes_on_the_results": {"notes": ["Without the coupling, the valence edge at Γ has three levels within 142 meV. With it, the second pair of levels there lies 54 meV lower than the first, and the third 200 meV lower. That fits one threefold level which the crystal field has split, with a split-off energy of 110 meV, though the levels' orbitals weren't examined.", "Without the coupling, the conduction edge isn't a threefold level that lies clear of the other bands, so it gets no split-off energy.", "The remaining notes are on the crystal's structure and ground state.", "The crystal's relaxation began in space group C2/m with 6 atoms in the primitive cell, and ended within 0.03 Å of the higher symmetry of space group P-3m1.", "In r²SCAN+rVV10, a gap as narrow as this crystal's is often half the real one, or less."]}, "run_times": {"this_property": ["r²SCAN single point, 2 runs (3 atoms): 4 s (196 k-points) and 6 s (847 k-points) on 4 vCPUs (AMD EPYC).", "r²SCAN single point with band energies, 3 runs (3 atoms, 450 k-points): from 3 s (bands at 20 k-points) to 9 s (bands at 232 k-points) on 4 vCPUs (AMD EPYC), summing to 17 s.", "r²SCAN+SOC single point with band energies (3 atoms, 288 k-points, with a search for the band edges over many further k-points): 9 s on 4 vCPUs (AMD EPYC).", "Together these used 2.4 vCPU-minutes."]}}